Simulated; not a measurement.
{"property": "adsorption energy", "adsorbate": "CCTBA", "adsorbate_name": "dicobalt hexacarbonyl tert-butylacetylene", "adsorbate_formula": "C12H10Co2O6", "surface": "bare Mo(110)", "series": ["Adsorption of CCTBA on the close-packed faces of bare metals, changing the metal", "Adsorption of CCTBA on the metals, nitrides and oxides that meet in selective deposition, changing the surface"], "definition": "The energy of the slab with one adsorbate, less those of the relaxed clean slab and the free adsorbate, so that a negative one means binding. It has no zero-point, thermal or spin–orbit term.", "method": "Plane-wave PAW DFT, with a dipole correction and Gaussian smearing of 0.2 eV, extrapolated to none. r²SCAN+rVV10 relaxed the slabs at a cutoff of 570 eV with a shifted 2×2 mesh, and their energies are single points with a shifted 3×3 mesh. rev-vdW-DF2 and vdW-DF2 each relaxed the lowest structure and its references again, with no search of its own (so a looser form may be lower in it) and with the slab scaled to its own lattice, at 510 eV (570 for vdW-DF2). The free adsorbate is in a box, at Γ with 0.01 eV of smearing, relaxed from a conformer that the learned potential OrbMol chose. The DFT code's cutoffs are the middle of a smooth edge, and its single points have its search for lower electronic states. The slab's runs have no spin, and that with the adsorbate was tested for a magnetic state.", "slab": "The slab was cut from the bulk crystal, with 4 atomic layers. The lowest 2 are held at the bulk's places. Its pattern was then repeated in a wider cell. Its cell has 88 Mo, and one adsorbate on one side, which is 0.65 per nm².", "search": "The learned potential PET-MAD with D3 and another learned potential proposed poses from 240 starts and 64 further moves. DFT took a few steps in 14 trials, and went on to relax 2. The search was for the whole molecule, and didn't look for its reactions, whose products may lie much lower. A further search with PET-MAD, from 80 more starts, let the molecule's ligands slip on its metal, and DFT's trials include its best whole poses. Starts were put in contact, so a barrier may lie between the gas and a structure here.", "known_errors": "Against 16 measured energies of NH₃ and small organic molecules on Cu, Ag, Au and Pt, r²SCAN+rVV10 failed our check. It missed them by 0.22 eV on average (31% of their mean), always binding too strongly, and changes between like cases by 0.22 eV (42%). The other methods' errors in the energies were 11% in rev-vdW-DF2, 34% in vdW-DF2 and 55% in RPBE (4 cases). None of those adsorbates had Co. Against the RPA on its own structures, on Cu, Ru, Mo and TiN, r²SCAN+rVV10 bound molecules more strongly by 0.42 eV on average (44%, in 38 cases), and atoms and radicals by 0.45 eV (12%, in 17). rev-vdW-DF2 did so by 21% and 13%. In 70 random cases, two searches that were at least as thorough as this one differed by over 0.05 eV in five (by up to 1.2 eV, or about 50%), and in a sixth only one of them found a minimum with the molecule whole. So a lower structure is missed in a few per cent or more. In 25 cases, 1.3 to 2 times the area moved the energy by 0.02 eV on average (1%), and 0.19 at most. On ten metallic faces two more held layers moved CO's and O's energies by 0.06 eV on average (2%), and by 0.13 at most.", "notes": ["A ligand has slipped or loosened, so that 9 of the molecule's 10 Co–C bonds are still near a normal length."], "doubts": ["Some of these results are doubtful; see the notes after them."], "adsorption_energy_eV": {"r²SCAN+rVV10": -9.26, "rev-vdW-DF2": -8.51, "vdW-DF2": -4.39}, "agreement": "The 3 functionals agree on the sign. They span 4.87 eV, or 53% of r²SCAN+rVV10's value.", "in_r²SCAN+rVV10": {"geometry": {"about": "A bond here is a distance within 0.4 Å of the sum of two covalent radii, or 0.3 Å with H.", "binding": "1 of its Co is bonded to 1 Mo of the surface; 5 of its C are each bonded to 3 Mo of the surface; 1 of its Co is bonded to 3 Mo of the surface; 1 of its C is bonded to 1 Mo of the surface; 2 of its O are each bonded to 1 Mo of the surface; 2 of its O are each bonded to 2 Mo of the surface. Within the adsorbate 1 Co–C and 1 Co–Co bonds opened and 1 Co–H bond formed.", "bonds_to_the_surface": {"adsorbate Co (which had bonds to 5 C and 1 Co) to surface Mo": {"ang": [2.48, 2.58, 2.65, 2.71], "bond_index_ICOBI": [0.3, 0.19, 0.21, 0.21]}, "adsorbate C (which had bonds to 1 Co and 1 O) to surface Mo": {"ang": [2.08, 2.09, 2.17, 2.19, 2.2, 2.22, 2.26, 2.27, 2.28, 2.33, 2.33, 2.35], "bond_index_ICOBI": [0.74, 0.72, 0.6, 0.5, 0.48, 0.36, 0.31, 0.38, 0.27, 0.31, 0.39, 0.25]}, "adsorbate C (which had bonds to 2 C and 2 Co) to surface Mo": {"ang": [2.13], "bond_index_ICOBI": [0.58]}, "adsorbate O (which had bonds to 1 C) to surface Mo": {"ang": [2.1, 2.12, 2.17, 2.18, 2.24, 2.28], "bond_index_ICOBI": [0.44, 0.42, 0.31, 0.3, 0.31, 0.29]}, "adsorbate C (which had bonds to 1 C, 1 H and 2 Co) to surface Mo": {"ang": [2.22, 2.25, 2.55], "bond_index_ICOBI": [0.54, 0.3, 0.24]}}, "height_of_its_lowest_C_over_the_outermost_Mo_ang": 1.39, "its_most_changed_bonds_free_and_adsorbed_ang": {"Co–Co": [[2.445, 3.927]], "Co–C": [[1.965, 3.393], [1.944, 2.274], [1.749, 1.939], [1.784, 1.958]], "C–O": [[1.141, 1.334], [1.144, 1.331], [1.143, 1.292], [1.142, 1.281]]}, "largest_move_in_the_slab_but_for_H_ang": {"Mo": 0.46}, "shortest_distance_to_its_periodic_images_ang": 5.41}, "parts_of_the_energy_eV": {"straining_the_slab": 1.69, "straining_the_adsorbate": 10.64, "between_its_periodic_images_without_the_slab": -0.04, "joining_the_two_in_those_shapes": -21.55}, "rVV10's_term_within_the_whole_eV": -1.61, "bader_charges_e": {"net_on_the_adsorbate's_atoms": -4.99, "at_its_closest_bonds_before_and_after": {"adsorbate C (which had bonds to 2 C and 2 Co)": [-0.28, -0.39], "adsorbate Co (which had bonds to 5 C and 1 Co)": [0.66, 0.51], "adsorbate C (which had bonds to 1 Co and 1 O)": [1.01, 0.09], "adsorbate O (which had bonds to 1 C)": [-1.19, -1.15]}}, "dipole_of_the_free_adsorbate_debye": 2.81, "work_function_clean_and_covered_eV": [4.75, 4.75], "d_band_centre_of_the_clean_site_from_the_fermi_level_eV": {"Mo": -0.2}, "other_relaxed_structures": [{"binding": "It is split into C12H9Co2O6 (bonded to the surface's Mo) and H (bonded to the surface's Mo). Within the adsorbate 1 C–H bond opened.", "energy_from_the_same_zero_eV": -9.26}], "structure": {"about": "In Å, from the slab's nearest atom, with z along the outward normal.", "cell_ang": [[12.963, 0.0, 0.0], [-6.1, 11.862, 0.0], [0.0, 0.0, 31.0]], "adsorbate": ["C -4.81 -1.38 2.89", "C -3.78 -0.25 2.86", "C -4.51 1.08 2.61", "C -3.11 -0.16 4.25", "C -2.76 -0.51 1.76", "C -1.70 0.38 1.38", "Co -1.31 -1.85 1.58", "C -1.00 -2.28 3.25", "O -0.70 -2.66 4.28", "C 0.59 -1.62 1.17", "O 1.66 -2.05 1.71", "C -1.65 -3.71 1.12", "O -1.18 -4.78 1.67", "Co -0.45 1.98 1.70", "C -0.89 3.60 0.98", "O -0.70 4.87 1.31", "C 0.04 2.50 3.30", "O 0.38 2.87 4.32", "C 1.23 1.50 0.98", "O 2.49 1.79 1.32", "H -5.51 -1.25 3.72", "H -4.33 -2.35 2.98", "H -5.42 -1.39 1.97", "H -5.14 0.99 1.70", "H -5.21 1.30 3.42", "H -3.82 1.92 2.51", "H -2.75 -1.14 4.57", "H -2.27 0.54 4.25", "H -3.84 0.19 4.98", "H -1.63 1.10 2.34"], "nearest_atoms_of_the_slab": ["Mo 0.00 0.00 0.00", "Mo -3.08 -3.21 -0.34", "Mo -0.78 -5.35 -0.31", "Mo 2.26 -2.07 -0.32", "Mo -2.79 -0.53 -0.37", "Mo 2.70 0.60 -0.48", "Mo -1.96 4.89 -0.46", "Mo 0.43 2.80 -0.59", "Mo 0.72 5.47 -0.31", "Mo -4.93 1.67 -0.45", "Mo -0.40 -2.69 -0.57", "Mo 3.08 3.26 -0.31", "Mo -2.26 2.21 -0.30", "Mo -5.38 -1.10 -0.44", "Mo -7.60 1.10 -0.48", "Mo -3.53 -5.98 -0.44", "Mo -5.74 -3.76 -0.45", "Mo -1.56 7.65 -0.48", "Mo 1.87 -4.83 -0.53", "Mo -8.02 -1.57 -0.48", "Mo 1.52 1.62 -2.63", "Mo -0.81 3.84 -2.63", "Mo -1.93 -4.28 -2.59", "Mo 1.14 -1.05 -2.58"]}}, "as_the_other_functionals_relaxed_it": {"rev-vdW-DF2": {"lattice_longer_by_percent": 0.1, "bond_from_its_Co_to_Mo_ang": 2.49}, "vdW-DF2": {"lattice_longer_by_percent": 2.7, "binding": "1 of its Co is bonded to 1 Mo of the surface; 5 of its C are each bonded to 3 Mo of the surface; 1 of its Co is bonded to 2 Mo of the surface; 2 of its O are each bonded to 1 Mo of the surface; 1 of its C is bonded to 1 Mo of the surface; 2 of its O are each bonded to 2 Mo of the surface. Within the adsorbate 2 Co–C and 1 Co–Co bonds opened and 1 Co–H bond formed.", "bond_from_its_Co_to_Mo_ang": 2.56}}, "orbital_levels_from_the_vacuum_eV": {"about": "An empty level within 1.2 eV of the vacuum is left out.", "r²SCAN+rVV10": {"free_adsorbate": {"highest_filled": -6.08, "lowest_empty": -3.33}}}, "notes_on_the_results": {"doubts": ["It counts as whole, but has 1 Co–C and 1 Co–Co bonds stretched by over 18%, and so has gone part of the way to a reaction."]}, "runs_below": "They are those on the slab with its adsorbate, and any that ran out of memory. The references' had like inputs, and are left out with their warnings. The first steps were stopped after six on purpose, which the DFT code can call a failure.", "run_times": ["relaxations with a learned potential, and not DFT (118 atoms): 51 s on one shared H100.", "search for poses with the learned potential PET-MAD-S 1.6.0 and D3, 2 runs (118 atoms): 1,682 to 2,368 s each on 16 vCPUs (AMD EPYC).", "run in the DFT code that needed more memory, 8 runs: 113 to 749 s each on 8 vCPUs (AMD EPYC, Intel Xeon).", "r²SCAN+rVV10 first steps from several poses in the DFT code, 4 runs (118 atoms): 1,110 to 1,803 s each on 16 vCPUs (AMD EPYC).", "r²SCAN+rVV10 relaxation, 2 runs (118 atoms): 1,132 to 1,305 s each on 16 vCPUs (AMD EPYC).", "r²SCAN+rVV10 single point (118 atoms): 1,679 s on 32 vCPUs (AMD EPYC).", "r²SCAN+rVV10 single point (118 atoms): 691 s on 16 vCPUs (AMD EPYC).", "rev-vdW-DF2 relaxation (118 atoms): 410 s on 8 vCPUs (AMD EPYC).", "rev-vdW-DF2 single point (118 atoms): 131 s on 16 vCPUs (AMD EPYC).", "vdW-DF2 relaxation (118 atoms): 957 s on 16 vCPUs (AMD EPYC).", "vdW-DF2 single point (118 atoms): 203 s on 16 vCPUs (AMD EPYC)."]}